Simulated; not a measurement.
{"formula": "La2CoInBi", "space_group": "P4/mmm", "property": "Bader charges", "method": {"name": "r²SCAN+rVV10, with Bader's analysis of the density", "program": "our DFT code", "known_error": "In our tests on over 100 crystals, our DFT code's and VASP's mean charges of an element differed by 0.01 e in the median, and by about 0.3 e at most, in perchlorates, where our DFT code's match a calculation with all the electrons."}, "notes": ["A Bader charge is not an oxidation state: in a salt it's usually smaller, and in an alloy it also counts how the atoms share the space.", "Our own script averages the atoms' charges, and gives any maximum of the density on a bond between two like atoms of a non-metal or metalloid to those atoms.", "Electrons between the atoms, as in an electride, count as an atom's unless the density has a maximum there.", "The values leave out spin–orbit coupling.", "The remaining notes are on the crystal's structure and ground state.", "r²SCAN puts the magnetic metals Cr, Fe and Co too low in energy beside many of their compounds, so one that has been made can seem unstable, most of all where that element is among its competing phases."], "values": {"mean_charges_e": {"La": 1.22, "Co": -1.0, "In": -0.03, "Bi": -1.41}, "mean_basin_volumes_Å3": {"La": 24.2, "Co": 17.2, "In": 25.8, "Bi": 44.0}}, "structure": {"cell": {"a": 5.239, "c": 4.933}, "sites": [["La", "2e", 0, 0.5, 0.5], ["Co", "1b", 0, 0, 0.5], ["In", "1a", 0, 0, 0], ["Bi", "1c", 0.5, 0.5, 0]], "relaxed_in": "r²SCAN+rVV10", "starting_structure": "a calculated one from the Alexandria database"}, "ground_state": {"method": "r²SCAN+rVV10", "program": "our DFT code", "energy_above_hull_meV_per_atom": 157, "magnetic_order": "none"}, "run_times": {"this_property": ["Our DFT code, r²SCAN+rVV10 single point with Bader charges (5 atoms, 640 k-points): 22 s on 4 vCPUs (AMD EPYC)."]}}